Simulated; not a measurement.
{"formula": "Lu3SnC", "space_group": "Pm-3m", "property": "surface energy and work function", "of": {"face": "(1 1 0)", "termination": "half a plane of Lu, with LuSnC at 1.67 Å beneath it as cut"}, "method": {"name": "r²SCAN on a slab", "program": "dft", "known_error": "In our r²SCAN tests, work functions were 0.2 eV too low on average and up to 0.7 (37 faces of 16 crystals), and five elements' mean surface energies within 21% of measurement; compounds' are untested."}, "notes": ["The surface stress is rough: in our test on one face of a metal, it went from 0.8 to 1.9 N/m with the mesh and the thickness.", "The cut leaves half of one plane on each side, and a face that ends in a whole plane can have very different values.", "The cut breaks 25.3 Lu–Lu (3.34 Å), 19.0 Lu–Sn (3.34 Å) and 6.3 Lu–C (2.36 Å) bonds per nm², for the two new faces together.", "The slab is bare and stoichiometric. A learned potential (PET-OMat) chose its cut and starting positions, from which r²SCAN relaxed it. A reconstruction may have been missed, and no other thickness was tried.", "The values leave out spin–orbit coupling."], "structure": {"cell": {"a": 4.726}, "sites": [["Lu", "3c", 0, 0.5, 0.5], ["Sn", "1a", 0, 0, 0], ["C", "1b", 0.5, 0.5, 0.5]], "relaxed_in": "r²SCAN", "starting_structure": "a calculated one from the Materials Project", "slab": {"atoms": 25, "thickness_A": 16.7, "surface_cell": {"a": 4.73, "b": 6.68, "gamma": 90.0}}}, "values": {"surface_energy_J_per_m2": 1.5, "work_function_eV": 2.92, "tensile_surface_stress_averaged_over_directions_N_per_m": 1.5, "outer_atoms_move_out_from_slab_middle_A": {"Lu": -0.24}}, "ground_state": {"method": "r²SCAN", "program": "dft", "energy_above_hull_meV_per_atom": 0, "magnetic_order": "none"}, "run_times": {"this_property": ["The learned potential PET-OMat, first guess at the structure, which DFT may not use (5 atoms): 7 s on 4 vCPUs (AMD EPYC).", "The learned potential PET-OMat, screening and relaxations of candidate slabs, 3 runs (at most 112 atoms): from 25 s (1 face) to 94 s (7 faces) on 16 vCPUs (AMD EPYC), summing to 2.6 min.", "r²SCAN relaxation in a fixed cell, 4 runs (cell with vacuum): from 20 s (15 atoms, 64 k-points, 5 steps) to 2.9 min (60 atoms, 24 k-points, 7 steps) on 16 vCPUs (AMD EPYC), summing to 4.7 min.", "r²SCAN single point, 4 runs: from 26 s (5 atoms, 2,016 k-points) to 78 s (15 atoms, 144 k-points, cell with vacuum) on 4 vCPUs (AMD EPYC), summing to 3.4 min.", "r²SCAN single point, 4 runs: from 54 s (30 atoms, 81 k-points, cell with vacuum) to 2.4 min (60 atoms, 45 k-points, cell with vacuum) on 16 vCPUs (AMD EPYC), summing to 5.1 min.", "Together these used 3.6 vCPU-hours.", "These runs were for 4 cuts of its faces together."]}}